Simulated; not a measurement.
{"formula": "LiV4OF11", "space_group": "P1", "property": "magnetic ordering temperature, exchange couplings and magnons", "method": {"name": "r²SCAN+U (U = 1 eV on V) fit to collinear orders' energies, with a classical Monte Carlo", "program": "The DFT code and UppASD 6.0.2", "known_error": "On oxides and fluorides with a U it was mostly too low, and came within a quarter of the measured ordering temperature for 7 of 9 in our first test but only 1 of 11 in a second, where it gave 0.1 to 2 times the measured one, and it was far too high for a ferromagnetic iodide."}, "notes": ["These values belong to the calculated collinear order, which may well not be the real one, and another order would have others.", "The couplings are from the energies of collinear orders, with the relaxed crystal held. 24 runs were made, in cells of up to 34 atoms. The k-meshes have 48 to 90 points.", "The Curie–Weiss temperature is much rougher than an ordering temperature, and can have the wrong sign where couplings compete.", "A coupling's neighbours are the number of such pairs that an atom of its first site has, on average.", "With the same couplings, quantum spins S would have mean-field and Curie–Weiss temperatures (S + 1)/S times as large as these classical ones.", "With a U the couplings and magnons may still be too strong. Classical spins order too low, which can hide that in the temperature.", "An element's sites are numbered as they come in the structure.", "The remaining notes are on the crystal's structure and ground state.", "In our tests on five chlorides and bromides, the gap in r²SCAN with a U was up to 1.5 eV too narrow. We have tested no fluoride, whose gap may be several eV too narrow.", "r²SCAN+U can choose the wrong magnetic order, or give one to a crystal that really has none."], "caution": "Some of these results are doubtful; see the notes after them.", "values": {"curie_temperature_K": null, "mean_field_temperature_K": 306, "curie_weiss_temperature_K": 190, "model_keeps_the_order": true, "magnon_bandwidth_meV": 164, "mean_spins_with_what_they_induce_μB": {"V1": 2.0, "V2": 2.0, "V3": 2.0, "V4": 2.0}, "chief_couplings": [{"pair": "V2–V3", "distance_Å": 3.45, "neighbours": 1, "J_meV": 76.0}, {"pair": "V2–V3", "distance_Å": 3.79, "neighbours": 1, "J_meV": 0.6}, {"pair": "V2–V3", "distance_Å": 3.91, "neighbours": 1, "J_meV": 1.8}, {"pair": "V1–V4", "distance_Å": 3.67, "neighbours": 1, "J_meV": 2.6}, {"pair": "V1–V4", "distance_Å": 3.69, "neighbours": 1, "J_meV": 1.8}, {"pair": "V1–V4", "distance_Å": 3.74, "neighbours": 1, "J_meV": 1.8}, {"pair": "V1–V2", "distance_Å": 3.68, "neighbours": 1, "J_meV": 8.3}, {"pair": "V1–V2", "distance_Å": 3.76, "neighbours": 1, "J_meV": -1.2}, {"pair": "V3–V4", "distance_Å": 3.71, "neighbours": 1, "J_meV": 4.7}, {"pair": "V3–V4", "distance_Å": 3.74, "neighbours": 1, "J_meV": 2.5}, {"pair": "V2–V4", "distance_Å": 5.03, "neighbours": 1, "J_meV": -0.7}]}, "structure": {"cell": {"a": 5.054, "b": 5.394, "c": 7.434, "alpha": 94.99, "beta": 90.79, "gamma": 90.53}, "sites": [["Li", "1a", 0.0027, 0.0013, -0.004], ["V", "1a", 0.0028, 0.4181, 0.3134], ["V", "1a", 0.001, 0.4383, 0.8095], ["V", "1a", 0.4777, 0.8985, 0.8052], ["V", "1a", 0.5048, 0.9133, 0.3084], ["O", "1a", 0.1888, 0.7219, 0.8609], ["F", "1a", 0.1207, 0.401, 0.5532], ["F", "1a", 0.1858, 0.0911, 0.2331], ["F", "1a", 0.2796, 0.2101, 0.8813], ["F", "1a", 0.3126, 0.5997, 0.2493], ["F", "1a", 0.3841, 0.9215, 0.5509], ["F", "1a", 0.6377, 0.91, 0.0591], ["F", "1a", 0.6796, 0.5912, 0.7371], ["F", "1a", 0.6883, 0.2321, 0.3625], ["F", "1a", 0.8054, 0.1033, 0.7734], ["F", "1a", 0.8165, 0.7372, 0.3719], ["F", "1a", 0.8807, 0.4112, 0.0665]], "relaxed_in": "r²SCAN+U (U = 1 eV on V)", "starting_structure": "a calculated one from the Alexandria database"}, "ground_state": {"method": "r²SCAN+U", "program": "dft", "energy_above_hull_meV_per_atom": 36, "magnetic_order": "ferromagnetic", "kind_of_order_is_decided_in_this_method": false}, "notes_on_the_results": {"notes": ["They are fitted to E = −Σ J e·e over pairs of unit vectors, so a positive J favours parallel spins. There are 16 couplings, out to 5.1 Å, which take in those of longer bonds. Of the couplings, 5 are too small to tell from none, and taken as none. The fit has no separate term for 3 bonds within that reach, the shortest at 5.05 Å, so their couplings are either missing or taken in by others. The fit misses the energies by 0.27 meV per spin, where those energies span 49 meV per spin.", "All of one atom's couplings add up to: V1 +13.2, V2 +84.8, V3 +85.5, V4 +12.6 meV.", "This order isn't quite stable in the model, but cooling it in UppASD finds nothing that is lower by a thousandth of its energy.", "In a classical Monte Carlo (UppASD) it orders at 28 K, against 306 K in mean field. Many other orders have almost the same energy, and the order in which the simulated sample began may only be frozen in, so the Monte Carlo's figure is an upper bound.", "The magnons are from linear spin-wave theory without anisotropy, and some spins twist almost freely, at least in one direction, so no stiffness is given for the long waves.", "The remaining notes are on the crystal's structure and ground state.", "The magnetic order is undecided, since the lowest states are too close to rank with confidence.", "The gap depends on the order: in r²SCAN+U and on the same k-points, another state, with opposed spins and no net moment, has a gap that is 0.07 eV wider."]}, "run_times": {"this_property": ["r²SCAN+U single point, 24 runs (spin-polarised): from 15 s (17 atoms, 90 k-points) to 2.0 min (34 atoms, 54 k-points) on 16 vCPUs, summing to 22 min.", "UppASD, classical Heisenberg Monte Carlo temperature scan with the model's ground state and spin waves (4 spins and 11 couplings per cell, supercells of some thousands of spins): 23 s on 16 vCPUs (Intel Xeon).", "Together these used 5.9 vCPU-hours."]}}